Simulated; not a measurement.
{"formula": "NbCoP2", "space_group": "Pnma", "property": "Bader charges", "method": {"name": "r²SCAN, with Bader's analysis of the density", "program": "our DFT code", "known_error": "In our tests on over 100 crystals, our DFT code's and VASP's mean charges of an element differed by 0.01 e in the median, and by about 0.3 e at most, in perchlorates, where our DFT code's match a calculation with all the electrons."}, "notes": ["Sites are numbered by element in the order of the structure's list, and are given only where an element's atoms differ by 0.05 e or more.", "A Bader charge is not an oxidation state: in a salt it's usually smaller, and in an alloy it also counts how the atoms share the space.", "Our own script averages the atoms' charges, and gives any maximum of the density on a bond between two like atoms of a non-metal or metalloid to those atoms.", "Electrons between the atoms, as in an electride, count as an atom's unless the density has a maximum there.", "The remaining notes are on the crystal's structure and ground state.", "r²SCAN puts the magnetic metals Cr, Fe and Co too low in energy beside many of their compounds, so one that has been made can seem unstable, most of all where that element is among its competing phases."], "values": {"mean_charges_e": {"Nb": 1.35, "Co": 0.1, "P": -0.73}, "charges_of_unlike_sites_e": {"P1": -0.81, "P2": -0.64}, "mean_basin_volumes_Å3": {"Nb": 12.5, "Co": 10.3, "P": 15.6}}, "structure": {"cell": {"a": 5.338, "b": 3.33, "c": 12.135}, "sites": [["Nb", "4c", 0.008, 0.25, 0.1719], ["Co", "4c", 0.0086, 0.25, 0.4146], ["P", "4c", 0.1367, 0.25, 0.6864], ["P", "4c", 0.2042, 0.25, 0.9629]], "relaxed_in": "r²SCAN", "starting_structure": "a calculated one from the Open Quantum Materials Database"}, "ground_state": {"method": "r²SCAN", "program": "our DFT code", "energy_above_hull_meV_per_atom": 30, "magnetic_order": "none"}, "run_times": {"this_property": ["Our DFT code, r²SCAN single point with Bader charges (16 atoms, 396 k-points): 19 s on 16 vCPUs (AMD EPYC)."]}}